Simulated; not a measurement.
{"formula": "SrIn2O4", "space_group": "Pnma", "property": "pair of antisites", "of": {"defect": "In and Sr on each other's sites", "charge": 0}, "method": {"name": "r²SCAN supercell, relaxed in a fixed cell", "program": "dft", "known_error": "It wasn't checked against measurement; in seven tests a larger cell changed it by up to 0.34 eV, and may change it by more where the two atoms aren't neighbours or leave their sites."}, "notes": ["Two nearby atoms of unlike elements, from among In and Sr, were exchanged in a supercell of 112 atoms that repeats every 11.8 Å, and all atoms were relaxed in the fixed cell.", "Only the neutral defect was calculated, though in a crystal with a gap a charged one may cost less.", "An element's sites are numbered in the order in which the structure lists them.", "The remaining notes are on the crystal's structure and ground state.", "The gap in r²SCAN is typically 20 to 30% too narrow, by our tests."], "structure": {"cell": {"a": 9.85, "b": 3.276, "c": 11.531}, "sites": [["Sr", "4c", 0.2442, 0.25, 0.1526], ["In", "4c", 0.0695, 0.25, 0.3887], ["In", "4c", 0.0812, 0.25, 0.8939], ["O", "4c", 0.0805, 0.25, 0.5745], ["O", "4c", 0.2933, 0.25, 0.8334], ["O", "4c", 0.3792, 0.25, 0.5211], ["O", "4c", 0.4774, 0.25, 0.2828]], "relaxed_in": "r²SCAN", "starting_structure": "a measured one from the Crystallography Open Database"}, "values": {"energy_to_exchange_two_nearby_atoms_eV": 2.47}, "ground_state": {"method": "r²SCAN", "program": "dft", "energy_above_hull_meV_per_atom": 0, "magnetic_order": "none"}, "notes_on_the_results": {"notes": ["The cheapest pair is In1–Sr (3.24 Å), whose exchange takes 2.47 eV.", "The mean distance to the atoms that were nearest to each site goes from 2.21 to 2.44 Å with Sr on In1's site (6 O, which end at 2.34 to 2.52 Å) and from 2.63 to 2.58 Å with In on Sr's site (8 O, which end at 2.19 to 3.29 Å). The only distance that shortens by 0.4 Å or more, to under 3.6 Å, is In–O, from 2.74 to 2.27 Å.", "The crystal's gap in r²SCAN is 2.59 eV, and the swap leaves no level deep in it, and no free electrons or holes.", "A learned potential (PET-OMat) gave DFT its first guesses, and found no other low minimum by pushing the atoms around this pair, leaving aside any in which it goes back. Also relaxed: In1–Sr (3.22 Å), 0.12 eV higher; In2–Sr (3.64 Å), 0.23 eV higher; In2–Sr (3.66 Å) from its first guess, 0.48 eV higher; In2–Sr (3.66 Å) from a pushed guess, 0.54 eV higher; In2–Sr (3.39 Å), 0.57 eV higher."]}, "run_times": {"this_property": ["The learned potential PET-OMat, relaxations of a supercell with an antisite pair (112 atoms, 5 defect positions): 65 s on 16 vCPUs (Intel Xeon).", "r²SCAN relaxation in a fixed cell, 7 runs (112 atoms, 4 k-points): from 2.8 min to 5.1 min (both of those: 6 steps) on 16 vCPUs, summing to 30 min.", "r²SCAN single point, 14 runs (112 atoms): from 1.8 min to 4.5 min (both of those: 4 k-points, spin-polarised) on 16 vCPUs, summing to 36 min.", "r²SCAN single point, 2 runs (28 atoms): 7 s (16 k-points) and 15 s (64 k-points) on 4 vCPUs (AMD EPYC).", "Together these used 18 vCPU-hours.", "Its runs, timed or not, include those on the perfect crystal."]}}